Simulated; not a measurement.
{"formula": "Zr11VO24", "space_group": "Pmm2", "property": "infrared spectrum", "method": {"name": "r²SCAN+U (U = 1 eV on V), from the harmonic vibrations at Γ and the Born charges, with those charges from Berry phases, and with the electronic permittivity in HSE06", "program": "dft", "known_error": "In our tests of r²SCAN on 200 measured infrared and Raman lines of 41 crystals, half of the frequencies were within 1.6% and nine in ten within 7%, soft ones worst, but no intensity was compared with a measurement; none of those tests was on a magnet."}, "notes": ["In our tests HSE06's electronic permittivity was 5% below the measured one in MnO, and 7 to 25% below PBEsol+U's in four oxides.", "By symmetry, the optical modes are 18A2, seen in Raman spectra alone; and 32A1 + 26B1 + 29B2, seen in both Raman and infrared spectra.", "The lines are at their harmonic, transverse frequencies. Stability away from Γ wasn't calculated. Intensities are areas, averaged over directions and for a mole of the formula as it's written. A relative one has the largest as 100, and is null where symmetry forbids the line. Brackets give the direction of the field that is absorbed. Only the main shares of the kinetic energy are given.", "The remaining notes are on the crystal's structure and ground state.", "r²SCAN+U can choose the wrong magnetic order, or give one to a crystal that really has none.", "A U can give moments to a compound with one d electron that really has none, as it does the metal SrVO₃, and VO₂, whose ions really pair."], "caution": "Some of these results are doubtful; see the notes after them.", "values": {"infrared_active_lines": 87, "strongest_line_cm-1": 463, "its_intensity_km_per_mol": 7968, "total_intensity_km_per_mol": 46743, "highest_polar_longitudinal_frequency_cm-1": 790, "lines": [{"frequency_cm-1": 70, "symmetry": "A2", "relative_intensity": null, "raman_active": true, "kinetic_energy": "Zr 84%, O 16%"}, {"frequency_cm-1": 75, "symmetry": "B1 (∥ a)", "relative_intensity": 27, "raman_active": true, "kinetic_energy": "O 54%, Zr 43%"}, {"frequency_cm-1": 82, "symmetry": "B2 (∥ b)", "relative_intensity": 10, "raman_active": true, "kinetic_energy": "Zr 70%, O 27%"}, {"frequency_cm-1": 91, "symmetry": "B1 (∥ a)", "relative_intensity": 0, "raman_active": true, "kinetic_energy": "Zr 83%, O 17%"}, {"frequency_cm-1": 93, "symmetry": "B2 (∥ b)", "relative_intensity": 10, "raman_active": true, "kinetic_energy": "Zr 57%, O 32%"}, {"frequency_cm-1": 103, "symmetry": "A1 (∥ c)", "relative_intensity": 0, "raman_active": true, "kinetic_energy": "Zr 63%, O 34%"}, {"frequency_cm-1": 109, "symmetry": "A2", "relative_intensity": null, "raman_active": true, "kinetic_energy": "Zr 87%"}, {"frequency_cm-1": 113, "symmetry": "A2", "relative_intensity": null, "raman_active": true, "kinetic_energy": "Zr 80%, O 20%"}, {"frequency_cm-1": 120, "symmetry": "B2 (∥ b)", "relative_intensity": 2, "raman_active": true, "kinetic_energy": "Zr 75%, O 24%"}, {"frequency_cm-1": 121, "symmetry": "A1 (∥ c)", "relative_intensity": 0, "raman_active": true, "kinetic_energy": "Zr 54%, O 25%, V 20%"}, {"frequency_cm-1": 122, "symmetry": "B1 (∥ a)", "relative_intensity": 0, "raman_active": true, "kinetic_energy": "Zr 77%, O 21%"}, {"frequency_cm-1": 124, "symmetry": "A2", "relative_intensity": null, "raman_active": true, "kinetic_energy": "Zr 89%"}, {"frequency_cm-1": 128, "symmetry": "B2 (∥ b)", "relative_intensity": 38, "raman_active": true, "kinetic_energy": "O 58%, Zr 41%"}, {"frequency_cm-1": 129, "symmetry": "B1 (∥ a)", "relative_intensity": 3, "raman_active": true, "kinetic_energy": "Zr 87%"}, {"frequency_cm-1": 138, "symmetry": "B2 (∥ b)", "relative_intensity": 1, "raman_active": true, "kinetic_energy": "Zr 86%"}, {"frequency_cm-1": 147, "symmetry": "B1 (∥ a)", "relative_intensity": 11, "raman_active": true, "kinetic_energy": "Zr 59%, O 33%"}, {"frequency_cm-1": 151, "symmetry": "A1 (∥ c)", "relative_intensity": 0, "raman_active": true, "kinetic_energy": "Zr 52%, O 33%"}, {"frequency_cm-1": 161, "symmetry": "B2 (∥ b)", "relative_intensity": 0, "raman_active": true, "kinetic_energy": "Zr 47%, O 43%"}, {"frequency_cm-1": 163, "symmetry": "B1 (∥ a)", "relative_intensity": 3, "raman_active": true, "kinetic_energy": "Zr 75%, O 25%"}, {"frequency_cm-1": 169, "symmetry": "A1 (∥ c)", "relative_intensity": 0, "raman_active": true, "kinetic_energy": "Zr 68%, O 31%"}, {"frequency_cm-1": 170, "symmetry": "A2", "relative_intensity": null, "raman_active": true, "kinetic_energy": "Zr 67%, O 33%"}, {"frequency_cm-1": 178, "symmetry": "A1 (∥ c)", "relative_intensity": 0, "raman_active": true, "kinetic_energy": "Zr 45%, O 43%"}, {"frequency_cm-1": 185, "symmetry": "B1 (∥ a)", "relative_intensity": 8, "raman_active": true, "kinetic_energy": "O 54%, Zr 43%"}, {"frequency_cm-1": 185, "symmetry": "A1 (∥ c)", "relative_intensity": 1, "raman_active": true, "kinetic_energy": "Zr 54%, O 43%"}, {"frequency_cm-1": 193, "symmetry": "B2 (∥ b)", "relative_intensity": 0, "raman_active": true, "kinetic_energy": "Zr 59%, O 23%, V 19%"}, {"frequency_cm-1": 207, "symmetry": "A2", "relative_intensity": null, "raman_active": true, "kinetic_energy": "O 57%, Zr 43%"}, {"frequency_cm-1": 208, "symmetry": "B1 (∥ a)", "relative_intensity": 5, "raman_active": true, "kinetic_energy": "O 76%, Zr 21%"}, {"frequency_cm-1": 214, "symmetry": "B2 (∥ b)", "relative_intensity": 0, "raman_active": true, "kinetic_energy": "O 52%, Zr 45%"}, {"frequency_cm-1": 219, "symmetry": "A1 (∥ c)", "relative_intensity": 0, "raman_active": true, "kinetic_energy": "Zr 57%, O 43%"}, {"frequency_cm-1": 223, "symmetry": "A2", "relative_intensity": null, "raman_active": true, "kinetic_energy": "O 76%, Zr 24%"}, {"frequency_cm-1": 226, "symmetry": "B2 (∥ b)", "relative_intensity": 0, "raman_active": true, "kinetic_energy": "O 73%, Zr 25%"}, {"frequency_cm-1": 229, "symmetry": "A1 (∥ c)", "relative_intensity": 4, "raman_active": true, "kinetic_energy": "Zr 67%, O 33%"}, {"frequency_cm-1": 231, "symmetry": "B1 (∥ a)", "relative_intensity": 0, "raman_active": true, "kinetic_energy": "O 52%, Zr 42%"}, {"frequency_cm-1": 236, "symmetry": "B2 (∥ b)", "relative_intensity": 1, "raman_active": true, "kinetic_energy": "Zr 66%, O 26%"}, {"frequency_cm-1": 245, "symmetry": "A1 (∥ c)", "relative_intensity": 0, "raman_active": true, "kinetic_energy": "Zr 51%, O 49%"}, {"frequency_cm-1": 247, "symmetry": "B1 (∥ a)", "relative_intensity": 4, "raman_active": true, "kinetic_energy": "O 72%, Zr 25%"}, {"frequency_cm-1": 248, "symmetry": "B2 (∥ b)", "relative_intensity": 0, "raman_active": true, "kinetic_energy": "O 77%, Zr 23%"}, {"frequency_cm-1": 251, "symmetry": "A2", "relative_intensity": null, "raman_active": true, "kinetic_energy": "O 89%"}, {"frequency_cm-1": 255, "symmetry": "A1 (∥ c)", "relative_intensity": 5, "raman_active": true, "kinetic_energy": "Zr 58%, O 41%"}, {"frequency_cm-1": 256, "symmetry": "B2 (∥ b)", "relative_intensity": 0, "raman_active": true, "kinetic_energy": "Zr 59%, O 36%"}, {"frequency_cm-1": 270, "symmetry": "B1 (∥ a)", "relative_intensity": 0, "raman_active": true, "kinetic_energy": "Zr 47%, O 31%, V 22%"}, {"frequency_cm-1": 273, "symmetry": "A1 (∥ c)", "relative_intensity": 7, "raman_active": true, "kinetic_energy": "O 87%"}, {"frequency_cm-1": 277, "symmetry": "A2", "relative_intensity": null, "raman_active": true, "kinetic_energy": "O 62%, Zr 38%"}, {"frequency_cm-1": 281, "symmetry": "A1 (∥ c)", "relative_intensity": 0, "raman_active": true, "kinetic_energy": "Zr 69%, O 22%"}, {"frequency_cm-1": 285, "symmetry": "B1 (∥ a)", "relative_intensity": 0, "raman_active": true, "kinetic_energy": "O 75%, Zr 25%"}, {"frequency_cm-1": 285, "symmetry": "B2 (∥ b)", "relative_intensity": 0, "raman_active": true, "kinetic_energy": "Zr 51%, O 49%"}, {"frequency_cm-1": 302, "symmetry": "A1 (∥ c)", "relative_intensity": 1, "raman_active": true, "kinetic_energy": "O 65%, Zr 35%"}, {"frequency_cm-1": 302, "symmetry": "B1 (∥ a)", "relative_intensity": 0, "raman_active": true, "kinetic_energy": "O 90%"}, {"frequency_cm-1": 309, "symmetry": "A1 (∥ c)", "relative_intensity": 6, "raman_active": true, "kinetic_energy": "O 52%, Zr 44%"}, {"frequency_cm-1": 317, "symmetry": "A1 (∥ c)", "relative_intensity": 8, "raman_active": true, "kinetic_energy": "O 83%, Zr 16%"}, {"frequency_cm-1": 318, "symmetry": "B2 (∥ b)", "relative_intensity": 2, "raman_active": true, "kinetic_energy": "O 93%"}, {"frequency_cm-1": 326, "symmetry": "A1 (∥ c)", "relative_intensity": 11, "raman_active": true, "kinetic_energy": "O 77%, Zr 21%"}, {"frequency_cm-1": 328, "symmetry": "B2 (∥ b)", "relative_intensity": 0, "raman_active": true, "kinetic_energy": "O 86%"}, {"frequency_cm-1": 330, "symmetry": "A2", "relative_intensity": null, "raman_active": true, "kinetic_energy": "O 99%"}, {"frequency_cm-1": 348, "symmetry": "A1 (∥ c)", "relative_intensity": 50, "raman_active": true, "kinetic_energy": "O 76%, Zr 22%"}, {"frequency_cm-1": 356, "symmetry": "B2 (∥ b)", "relative_intensity": 0, "raman_active": true, "kinetic_energy": "O 85%"}, {"frequency_cm-1": 370, "symmetry": "B1 (∥ a)", "relative_intensity": 15, "raman_active": true, "kinetic_energy": "O 76%, Zr 19%"}, {"frequency_cm-1": 377, "symmetry": "A1 (∥ c)", "relative_intensity": 46, "raman_active": true, "kinetic_energy": "O 80%"}, {"frequency_cm-1": 381, "symmetry": "B1 (∥ a)", "relative_intensity": 23, "raman_active": true, "kinetic_energy": "O 77%, Zr 22%"}, {"frequency_cm-1": 386, "symmetry": "A2", "relative_intensity": null, "raman_active": true, "kinetic_energy": "O 97%"}, {"frequency_cm-1": 388, "symmetry": "B2 (∥ b)", "relative_intensity": 35, "raman_active": true, "kinetic_energy": "O 60%, Zr 39%"}, {"frequency_cm-1": 391, "symmetry": "A1 (∥ c)", "relative_intensity": 0, "raman_active": true, "kinetic_energy": "O 72%, Zr 28%"}, {"frequency_cm-1": 398, "symmetry": "B1 (∥ a)", "relative_intensity": 4, "raman_active": true, "kinetic_energy": "O 84%"}, {"frequency_cm-1": 411, "symmetry": "A1 (∥ c)", "relative_intensity": 1, "raman_active": true, "kinetic_energy": "Zr 51%, O 47%"}, {"frequency_cm-1": 414, "symmetry": "A2", "relative_intensity": null, "raman_active": true, "kinetic_energy": "O 50%, Zr 50%"}, {"frequency_cm-1": 428, "symmetry": "B2 (∥ b)", "relative_intensity": 5, "raman_active": true, "kinetic_energy": "O 83%"}, {"frequency_cm-1": 433, "symmetry": "B1 (∥ a)", "relative_intensity": 1, "raman_active": true, "kinetic_energy": "O 97%"}, {"frequency_cm-1": 439, "symmetry": "A1 (∥ c)", "relative_intensity": 0, "raman_active": true, "kinetic_energy": "O 88%"}, {"frequency_cm-1": 440, "symmetry": "B2 (∥ b)", "relative_intensity": 0, "raman_active": true, "kinetic_energy": "O 97%"}, {"frequency_cm-1": 459, "symmetry": "B2 (∥ b)", "relative_intensity": 99, "raman_active": true, "kinetic_energy": "O 73%, Zr 17%"}, {"frequency_cm-1": 463, "symmetry": "B1 (∥ a)", "relative_intensity": 100, "raman_active": true, "kinetic_energy": "O 77%, Zr 18%"}, {"frequency_cm-1": 502, "symmetry": "A2", "relative_intensity": null, "raman_active": true, "kinetic_energy": "O 91%"}, {"frequency_cm-1": 517, "symmetry": "B1 (∥ a)", "relative_intensity": 6, "raman_active": true, "kinetic_energy": "O 80%"}, {"frequency_cm-1": 528, "symmetry": "B2 (∥ b)", "relative_intensity": 8, "raman_active": true, "kinetic_energy": "O 92%"}, {"frequency_cm-1": 530, "symmetry": "A1 (∥ c)", "relative_intensity": 2, "raman_active": true, "kinetic_energy": "O 97%"}, {"frequency_cm-1": 537, "symmetry": "A1 (∥ c)", "relative_intensity": 1, "raman_active": true, "kinetic_energy": "O 99%"}, {"frequency_cm-1": 539, "symmetry": "B1 (∥ a)", "relative_intensity": 1, "raman_active": true, "kinetic_energy": "O 98%"}, {"frequency_cm-1": 544, "symmetry": "B2 (∥ b)", "relative_intensity": 1, "raman_active": true, "kinetic_energy": "O 98%"}, {"frequency_cm-1": 550, "symmetry": "A2", "relative_intensity": null, "raman_active": true, "kinetic_energy": "O 98%"}, {"frequency_cm-1": 556, "symmetry": "B2 (∥ b)", "relative_intensity": 3, "raman_active": true, "kinetic_energy": "O 98%"}, {"frequency_cm-1": 556, "symmetry": "A1 (∥ c)", "relative_intensity": 0, "raman_active": true, "kinetic_energy": "O 97%"}, {"frequency_cm-1": 561, "symmetry": "B2 (∥ b)", "relative_intensity": 0, "raman_active": true, "kinetic_energy": "O 99%"}, {"frequency_cm-1": 564, "symmetry": "B1 (∥ a)", "relative_intensity": 2, "raman_active": true, "kinetic_energy": "O 97%"}, {"frequency_cm-1": 567, "symmetry": "A1 (∥ c)", "relative_intensity": 0, "raman_active": true, "kinetic_energy": "O 94%"}, {"frequency_cm-1": 570, "symmetry": "A2", "relative_intensity": null, "raman_active": true, "kinetic_energy": "O 97%"}, {"frequency_cm-1": 578, "symmetry": "A1 (∥ c)", "relative_intensity": 0, "raman_active": true, "kinetic_energy": "O 94%"}, {"frequency_cm-1": 585, "symmetry": "A2", "relative_intensity": null, "raman_active": true, "kinetic_energy": "O 97%"}, {"frequency_cm-1": 586, "symmetry": "B1 (∥ a)", "relative_intensity": 0, "raman_active": true, "kinetic_energy": "O 98%"}, {"frequency_cm-1": 593, "symmetry": "B2 (∥ b)", "relative_intensity": 0, "raman_active": true, "kinetic_energy": "O 95%"}, {"frequency_cm-1": 607, "symmetry": "B1 (∥ a)", "relative_intensity": 0, "raman_active": true, "kinetic_energy": "O 95%"}, {"frequency_cm-1": 616, "symmetry": "A1 (∥ c)", "relative_intensity": 0, "raman_active": true, "kinetic_energy": "O 90%"}, {"frequency_cm-1": 623, "symmetry": "A2", "relative_intensity": null, "raman_active": true, "kinetic_energy": "O 97%"}, {"frequency_cm-1": 647, "symmetry": "A1 (∥ c)", "relative_intensity": 0, "raman_active": true, "kinetic_energy": "O 99%"}, {"frequency_cm-1": 650, "symmetry": "B2 (∥ b)", "relative_intensity": 0, "raman_active": true, "kinetic_energy": "O 96%"}, {"frequency_cm-1": 654, "symmetry": "B1 (∥ a)", "relative_intensity": 1, "raman_active": true, "kinetic_energy": "O 94%"}, {"frequency_cm-1": 678, "symmetry": "A1 (∥ c)", "relative_intensity": 0, "raman_active": true, "kinetic_energy": "O 98%"}, {"frequency_cm-1": 698, "symmetry": "A1 (∥ c)", "relative_intensity": 0, "raman_active": true, "kinetic_energy": "O 93%"}, {"frequency_cm-1": 703, "symmetry": "B2 (∥ b)", "relative_intensity": 0, "raman_active": true, "kinetic_energy": "O 95%"}, {"frequency_cm-1": 708, "symmetry": "B1 (∥ a)", "relative_intensity": 0, "raman_active": true, "kinetic_energy": "O 96%"}, {"frequency_cm-1": 714, "symmetry": "B2 (∥ b)", "relative_intensity": 0, "raman_active": true, "kinetic_energy": "O 97%"}, {"frequency_cm-1": 719, "symmetry": "A1 (∥ c)", "relative_intensity": 0, "raman_active": true, "kinetic_energy": "O 96%"}, {"frequency_cm-1": 723, "symmetry": "B1 (∥ a)", "relative_intensity": 2, "raman_active": true, "kinetic_energy": "O 92%"}, {"frequency_cm-1": 739, "symmetry": "A2", "relative_intensity": null, "raman_active": true, "kinetic_energy": "O 98%"}, {"frequency_cm-1": 743, "symmetry": "A1 (∥ c)", "relative_intensity": 0, "raman_active": true, "kinetic_energy": "O 93%"}, {"frequency_cm-1": 759, "symmetry": "B2 (∥ b)", "relative_intensity": 1, "raman_active": true, "kinetic_energy": "O 92%"}]}, "structure": {"cell": {"a": 7.225, "b": 10.686, "c": 5.226}, "sites": [["Zr", "1a", 0, 0, 0], ["Zr", "2f", 0.2555, 0.5, 0.4642], ["Zr", "2g", 0, 0.3344, 0.9618], ["Zr", "2h", 0.5, 0.3257, 0.9707], ["Zr", "4i", 0.2472, 0.1671, 0.4772], ["V", "1c", 0.5, 0, 0.9427], ["O", "1b", 0, 0.5, 0.1656], ["O", "1b", 0, 0.5, 0.6552], ["O", "1d", 0.5, 0.5, 0.1536], ["O", "1d", 0.5, 0.5, 0.6616], ["O", "2e", 0.2094, 0, 0.3048], ["O", "2e", 0.2686, 0, 0.8044], ["O", "2g", 0, 0.1573, 0.6864], ["O", "2g", 0, 0.1771, 0.1804], ["O", "2h", 0.5, 0.1447, 0.1534], ["O", "2h", 0.5, 0.1729, 0.6595], ["O", "4i", 0.2469, 0.333, 0.7689], ["O", "4i", 0.267, 0.3306, 0.2686]], "relaxed_in": "r²SCAN+U (U = 1 eV on V)", "starting_structure": "a calculated one from the Alexandria database"}, "ground_state": {"method": "r²SCAN+U", "program": "dft", "energy_above_hull_meV_per_atom": 41, "magnetic_order": "ferromagnetic", "kind_of_order_is_decided_in_this_method": false}, "notes_on_the_results": {"notes": ["Those differ slightly, which adds to the error of any difference between the runs, and can by itself fail a check.", "The second strongest line, at 459 cm⁻¹, is 99% as strong as the strongest, so a small error could make them change places.", "The Born charges, as means over directions and each element's atoms, are 5.47 for Zr, 4.90 for V and −2.71 for O. A line's dipole needn't follow from the mean Born charges, since their principal values run from −4.13 to −1.45 for O.", "The remaining notes are on the crystal's structure and ground state.", "Another structure of this formula, one from the Materials Project in space group P1, lies 20 meV per atom below the crystal.", "The magnetic order is undecided, since the lowest states are too close to rank with confidence.", "The gap depends on the order: in r²SCAN+U and on the same k-points, another state, with opposed spins and no net moment, has a gap that is 0.10 eV wider."]}, "run_times": {"this_property": ["r²SCAN+U finite-difference Γ-point phonons with their ground state (36 atoms, 60 k-points, spin-polarised): 31 min on 16 vCPUs (AMD EPYC).", "r²SCAN+U single point with Berry-phase polarisation, 73 runs (36 atoms, 140 k-points, spin-polarised): 37 s to 4.6 min each on 16 vCPUs, summing to 2.3 h.", "HSE06 single point (36 atoms, 24 k-points, spin-polarised): 11 min on 16 vCPUs (AMD EPYC).", "HSE06 DFPT permittivity and Born charges with their ground state (36 atoms, 24 k-points, further k-points of its own for the field's response, spin-polarised): 18 min on 32 vCPUs (Intel Xeon).", "r²SCAN+U finite-difference Γ-point phonons with their ground state (36 atoms, 210 k-points, spin-polarised): 3.9 h on 16 vCPUs (Intel Xeon).", "Together these used 120 vCPU-hours."]}}